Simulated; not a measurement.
{"formula": "Cu2O3", "space_group": "Fdd2", "property": "phonon spectrum", "method": {"name": "harmonic phonons by finite displacements in r²SCAN", "program": "The DFT code for the forces and phonopy 4.13 for the interpolation, with our own scripts for the force constants and sums", "known_error": "In our tests of r²SCAN on insulators without moments, the highest optical frequency at Γ, without any longitudinal shift, was typically 1.3% from the measured one (91 crystals) and the entropy at 298 K 1.2% (62), with nine in ten within about 6 and 4%, but one soft polar mode was 30% too low."}, "notes": ["The force constants are from frozen waves at 5 distinct wavevectors, on a superlattice that is at least 6 Å across.", "The LO–TO splitting is from Born charges and ε∞ found by perturbation theory with r²SCAN.", "The optical frequencies at Γ are without the shift of the longitudinal modes.", "On a superlattice under 10 Å across the displacements may be off by 5% or more, since it has few of the long waves on which they rest.", "The sums over the modes are given whether or not the crystal survives to each temperature, and leave out anharmonicity and thermal expansion.", "An instability between the calculated wavevectors could be missed, as could a weak one to a uniform strain.", "The Debye temperature is that of a Debye spectrum with the same mean frequency, and can lie far from the usual one, which rests on the sound waves.", "The dispersion's lines are in the reciprocal axes of the conventional cell, and run from Γ up to the wave that doubles the primitive cell. A point with * is interpolated, which is least sure for the lowest branches, and can make a real mode imaginary. At ζ = 0 the longitudinal modes have their shift for that direction. On a superlattice under 10 Å across, a low mode with * can be off by half or more, as one was in our test of HfVGe.", "Wavevectors q are in the reciprocal axes of the conventional cell. After ≡ comes the shortest equivalent one."], "caution": "The crystal's structure or ground state is in some doubt; see the notes after the results.", "structure": {"cell": {"a": 9.577, "b": 11.875, "c": 3.446}, "sites": [["Cu", "16b", 0.1165, 0.2031, 0], ["O", "8a", 0, 0, 0.0763], ["O", "16b", 0.018, 0.3318, 0.1223]], "relaxed_in": "r²SCAN", "starting_structure": "a calculated one from the Alexandria database"}, "values": {"has_imaginary_modes": false, "highest_frequency_cm-1": 657, "optical_frequencies_at_gamma_cm-1": [155, 156, 183, 209, 218, 232, 273, 283, 307, 308, 347, 368, 393, 420, 426, 511, 545, 578, 583, 588, 599, 607, 615, 623, 634, 639, 644], "highest_longitudinal_frequency_at_gamma_cm-1": 657, "frequencies_at_zone_boundary_cm-1": {"q = (1, 0, 0)": [89, 89, 132, 132, 170, 170, 213, 213, 219, 219, 247, 247, 346, 346, 408, 408, 433, 433, 519, 519, 564, 564, 583, 583, 613, 613, 641, 641, 651, 651], "q = (1/2, 1/2, 1/2)": [91, 121, 142, 150, 166, 174, 191, 206, 211, 246, 267, 274, 321, 356, 386, 424, 432, 438, 529, 542, 559, 584, 598, 600, 612, 617, 625, 637, 647, 649], "q = (0, 0, 1) ≡ (1, 1, 0)": [94, 94, 162, 162, 179, 179, 183, 183, 214, 214, 259, 259, 338, 338, 414, 414, 424, 424, 535, 535, 548, 548, 591, 591, 624, 624, 632, 632, 646, 646], "q = (0, 1, 0)": [102, 102, 110, 110, 159, 159, 204, 204, 229, 229, 292, 292, 344, 344, 382, 382, 422, 422, 530, 530, 581, 581, 595, 595, 611, 611, 638, 638, 641, 641]}, "dispersion_cm-1": {"(ζ, 0, 0)": {"ζ = 0": [0, 0, 0, 155, 156, 183, 209, 218, 232, 273, 283, 307, 308, 348, 368, 393, 420, 426, 511, 548, 578, 583, 588, 599, 611, 615, 623, 634, 639, 657], "ζ = 1/2*": [44, 68, 115, 132, 172, 175, 187, 193, 240, 257, 271, 277, 335, 345, 383, 405, 424, 429, 515, 544, 548, 583, 588, 597, 611, 612, 632, 640, 641, 656], "ζ = 1": [89, 89, 132, 132, 170, 170, 213, 213, 219, 219, 247, 247, 346, 346, 408, 408, 433, 433, 519, 519, 564, 564, 583, 583, 613, 613, 641, 641, 651, 651]}, "(0, ζ, 0)": {"ζ = 0": [0, 0, 0, 155, 156, 183, 210, 218, 231, 273, 283, 308, 311, 347, 368, 393, 420, 426, 511, 545, 578, 583, 588, 599, 607, 615, 634, 639, 644, 646], "ζ = 1/2*": [55, 56, 93, 141, 147, 177, 192, 219, 225, 276, 290, 292, 314, 352, 370, 396, 420, 422, 516, 543, 577, 582, 591, 599, 607, 623, 623, 638, 642, 648], "ζ = 1": [102, 102, 110, 110, 159, 159, 204, 204, 229, 229, 292, 292, 344, 344, 382, 382, 422, 422, 530, 530, 581, 581, 595, 595, 611, 611, 638, 638, 641, 641]}, "(0, 0, ζ)": {"ζ = 0": [0, 0, 0, 155, 156, 183, 209, 219, 231, 274, 283, 307, 308, 347, 368, 393, 420, 426, 511, 545, 578, 583, 599, 600, 607, 615, 623, 634, 642, 644], "ζ = 1/2*": [118, 136, 138, 149, 160, 163, 195, 202, 230, 235, 247, 286, 312, 366, 383, 415, 424, 454, 539, 542, 559, 570, 602, 606, 612, 624, 626, 627, 644, 648], "ζ = 1": [94, 94, 162, 162, 179, 179, 183, 183, 214, 214, 259, 259, 338, 338, 414, 414, 424, 424, 535, 535, 548, 548, 591, 591, 624, 624, 632, 632, 646, 646]}}, "density_of_states": {"bin_width_cm-1": 40, "percent_of_modes": [0, 1, 5, 7, 10, 6, 7, 3, 6, 4, 9, 1, 1, 7, 10, 15, 7]}, "mean_frequency_cm-1": 391, "mean_frequency_by_element_cm-1": {"Cu": 266, "O": 474}, "debye_temperature_of_the_mean_frequency_K": 750, "widest_gap_cm-1": 57, "branch_groups": [{"branches": 18, "range_cm-1": [0, 454], "kinetic_energy_percent": {"Cu": 57, "O": 43}}, {"branches": 12, "range_cm-1": [511, 657], "kinetic_energy_percent": {"O": 86, "Cu": 14}}], "zero_point_energy_meV_per_atom": 72.7, "vibrational_free_energy_meV_per_atom": {"50 K": 73, "100 K": 71, "200 K": 64, "298 K": 50, "600 K": -28, "1000 K": -186}, "vibrational_entropy_J_per_K_mol_atoms": {"50 K": 0.8, "100 K": 3.7, "200 K": 10.6, "298 K": 17.0, "600 K": 31.7, "1000 K": 43.7}, "isochoric_heat_capacity_J_per_K_mol_atoms": {"50 K": 2.1, "100 K": 6.6, "200 K": 13.8, "298 K": 18.2, "600 K": 22.9, "1000 K": 24.2}, "isochoric_specific_heat_at_298_K_J_per_g_K": 0.521, "mean_on_site_force_constant_N_per_m": {"Cu": 363, "O": 237}, "rms_displacement_along_one_axis_at_298_K_Å": {"Cu": 0.069, "O": 0.08}, "rms_displacement_along_one_axis_at_0_K_Å": {"Cu": 0.037, "O": 0.053}, "rms_displacement_by_axis_at_298_K_Å": {"Cu": {"a": 0.063, "b": 0.061, "c": 0.08}, "O": {"a": 0.074, "b": 0.078, "c": 0.087}}}, "ground_state": {"method": "r²SCAN", "program": "dft", "energy_above_hull_meV_per_atom": 73, "magnetic_order": "none"}, "notes_on_the_results": {"notes": ["The zone's boundary is listed only where a wave doubles the cell. The softest mode there has 72% of its kinetic energy on Cu and 28% on O, and moves the atoms mostly along c.", "The remaining notes are on the crystal's structure and ground state.", "In r²SCAN, a gap as narrow as this crystal's is often half the real one, or less."]}, "run_times": {"this_property": ["r²SCAN single point (10 atoms, 640 k-points): 28 s on 4 vCPUs (AMD EPYC).", "r²SCAN single point, 71 runs: from 12 s (10 atoms, 640 k-points) to 42 s (20 atoms, 320 k-points) on 16 vCPUs (AMD EPYC), summing to 30 min.", "r²SCAN DFPT permittivity and Born charges with their ground state (10 atoms, 384 k-points, further k-points of its own for the field's response): 31 s on 16 vCPUs (AMD EPYC).", "phonopy, phonon spectrum and thermal properties from given force constants (10 atoms): 9 s on 4 vCPUs (Intel Xeon).", "phonopy, phonon density of states from given force constants (10 atoms): 5 s on 4 vCPUs (Intel Xeon).", "phonopy, phonon dispersion from given force constants (10 atoms): 2 s on 4 vCPUs (Intel Xeon).", "Together these used 8.2 vCPU-hours."]}}